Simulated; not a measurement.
{"formula": "LaPd4Ag", "space_group": "F-43m", "property": "Bader charges", "method": {"name": "r²SCAN, with Bader's analysis of the density", "program": "our DFT code", "known_error": "In our tests on over 100 crystals, our DFT code's and VASP's mean charges of an element differed by 0.01 e in the median, and by about 0.3 e at most, in perchlorates, where our DFT code's match a calculation with all the electrons."}, "notes": ["A Bader charge is not an oxidation state: in a salt it's usually smaller, and in an alloy it also counts how the atoms share the space.", "Our own script averages the atoms' charges, and gives any maximum of the density on a bond between two like atoms of a non-metal or metalloid to those atoms.", "Electrons between the atoms, as in an electride, count as an atom's unless the density has a maximum there."], "values": {"mean_charges_e": {"La": 1.62, "Pd": -0.39, "Ag": -0.07}, "mean_basin_volumes_Å3": {"La": 19.6, "Pd": 17.8, "Ag": 19.6}}, "structure": {"cell": {"a": 7.615}, "sites": [["La", "4a", 0, 0, 0], ["Pd", "16e", 0.6244, 0.6244, 0.6244], ["Ag", "4c", 0.25, 0.25, 0.25]], "relaxed_in": "r²SCAN", "starting_structure": "a calculated one from the Alexandria database"}, "ground_state": {"method": "r²SCAN", "program": "our DFT code", "energy_above_hull_meV_per_atom": 17, "magnetic_order": "none"}, "run_times": {"this_property": ["Our DFT code, r²SCAN single point with Bader charges (6 atoms, 9×9×9 k-mesh): 12 s on 4 vCPUs (AMD EPYC)."]}}